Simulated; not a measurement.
{"formula": "RbPuBr6", "space_group": "C2/m", "property": "effective masses", "method": {"name": "r²SCAN+rVV10 without spin–orbit coupling or phonons, as the bare bands' conductivity masses, averaged over each edge's carriers at 300 K", "program": "The DFT code and BoltzTraP2 26.3.1", "known_error": "We have no test on magnets or on bands as narrow as its electrons', whose masses depend strongly on the functional, and whose real carriers often hop as small polarons."}, "notes": ["A carrier's mass is the harmonic mean over directions.", "The distance to the next band is the least at one k-point, among the states within 0.1 eV of the edge.", "The moments are held in their order, which a real crystal may have lost at 300 K. Another order, even of nearly the same energy, can halve or double a heavy mass.", "Values are capped at 50 mₑ. A heavier mass is only rough, and the interpolation's noise can make it far too light.", "In reality an actinide's 5f bands are much changed by spin–orbit coupling and by correlation, which are left out, so the figures for any edge that is made of them are only a rough guide.", "The remaining notes are on the crystal's structure and ground state.", "A partly filled 5f shell has several states in r²SCAN, and a calculation can end in one that is up to 0.1 eV per atom above the lowest, with another gap and another ranking of the magnetic orders.", "r²SCAN puts the filled 5f levels of plutonium too high and the empty ones too low, so the real gap may be much wider than r²SCAN's, as it was by 1.5 to 2 eV in our tests of three dioxides.", "The ground state's two gaps alone don't show whether spin–orbit coupling has inverted the bands.", "r²SCAN+rVV10 can choose the wrong magnetic order, or give one to a crystal that really has none."], "caution": "Some of these results are doubtful; see the notes after them.", "values": {"electron_mass_mₑ": 4.6, "electron_masses_by_direction_mₑ": {"along a": 2.4, "along b": 4.7, "normal to the ab plane": "over 50"}, "electron_density_of_states_mass_mₑ": 3.9, "effective_density_of_conduction_states_at_300_K_per_cm3": 1.9e+20, "distance_to_the_next_conduction_band_of_its_spin_eV": 0.28, "hole_mass_mₑ": 1.3, "hole_masses_by_direction_mₑ": {"along b": 1.1, "at 18° from a": 1.1, "at 18° from the normal to the ab plane": 1.7}, "hole_density_of_states_mass_mₑ": 1.2, "effective_density_of_valence_states_at_300_K_per_cm3": 3.1e+19, "distance_to_the_next_valence_band_of_its_spin_eV": 0.19}, "structure": {"cell": {"a": 8.59, "b": 10.228, "c": 6.657, "beta": 105.15}, "sites": [["Rb", "2a", 0, 0, 0], ["Pu", "2d", 0, 0.5, 0.5], ["Br", "4i", 0.2103, 0, 0.5801], ["Br", "8j", 0.1077, 0.3168, 0.7903]], "relaxed_in": "r²SCAN+rVV10", "starting_structure": "a calculated one from the Alexandria database"}, "ground_state": {"method": "r²SCAN+rVV10", "program": "dft", "energy_above_hull_meV_per_atom": 80, "magnetic_order": "antiferromagnetic"}, "notes_on_the_results": {"notes": ["Electrons: 2.40 mₑ along a, 4.68 along b and 70 normal to the ab plane, with a harmonic mean of 4.65. Their density-of-states mass, with all bands and valleys, is 3.90 mₑ. At the edge's own wavevector, the next band of its spin lies 0.49 eV higher. Among the states within 0.1 eV of the edge, that vertical distance falls to about 0.28 eV.", "HSE06 puts a band edge in another valley, so the masses may differ from these.", "The gap of these bands, 0.28 eV, is well under HSE06's, 1.04, so their edges may be other states than the real ones, or have other shapes.", "The magnetic cell is twice as large as the crystal's primitive cell. That folds the bands, so the next band can be the same one, brought from another wavevector.", "The remaining notes are on the crystal's structure and ground state.", "The crystal's structure is within 0.1 Å of space group R-3m.", "The ground state's moments on plutonium are the spins alone, without the orbital moments that spin–orbit coupling brings. The real moments on plutonium, and their order, may be quite different, or they may vanish."]}, "run_times": {"this_property": ["r²SCAN+rVV10 single point with band energies, 5 runs (16 atoms, 80 k-points, spin-polarised): from 81 s (bands at 171 k-points) to 4.5 min (bands at 320 k-points) on 16 vCPUs, summing to 14 min.", "BoltzTraP2, band interpolation and Boltzmann transport (16 atoms, 12 bands, 273 irreducible k-points): 4 s on 4 vCPUs (Intel Xeon).", "Together these used 3.8 vCPU-hours."]}}